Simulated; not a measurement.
{"series": "Loss of CF3 from Zr(CF3)Z3 as a radical, in the gas", "what_changes": "the ligand Z, which stays", "about": "These values are gathered from the members' own records, and the series may have further members that aren't given here. A pair of members is compared in the methods that have both. The methods disagree on it if two put it in opposite orders, each by more than any stated margin, and it's otherwise too close to tell if one is within that margin. Signs are counted likewise. A percentage is null where the mean size is within the margin. Agreement between methods doesn't show that they're right.", "quantities": [{"quantity": "the reaction's enthalpy at 298 K, in kJ/mol", "methods_and_checks": ["Single points, in Gaussian bases, on PBE0-D3(BJ) structures, with shared vibrational and spin–orbit terms. CCSD(T) is in a triple-zeta basis, with MP2's correction to quadruple zeta. A member may never have been made. The check that follows covers only the members that are marked as within it. On 30 measured transition metals' bond enthalpies (nearly all to F, Cl or methyl, and none of them to Zr or Hf), ωB97M-V is off by a mean of 18 kJ/mol (4.8%), and passes the marks that were set beforehand."], "members": [{"member": "Zr(CF3)Cl3 (Z = Cl)", "ωB97M-V": 271.6, "PBE0-D3(BJ)": 255.3, "r²SCAN-D4": 255.5, "ωB97M(2)": 267.7, "CCSD(T)": 267.7}, {"member": "Zr(CF3)(NMe2)3 (Z = NMe2, dimethylamido)", "ωB97M-V": 348.7, "PBE0-D3(BJ)": 317.8, "r²SCAN-D4": 314.6, "ωB97M(2)": 342.7, "CCSD(T)": 339.9}, {"member": "Zr(CF3)(OMe)3 (Z = OMe, methoxo)", "ωB97M-V": 320.2, "PBE0-D3(BJ)": 295.2, "r²SCAN-D4": 290.0, "ωB97M(2)": 313.5, "CCSD(T)": 312.8}], "agreement": {"margin": 4.0, "all methods": {"on_each_member's_sign": {"agree": 3, "disagree": 0}, "on_each_pair's_order": {"agree": 3, "disagree": 0}}, "PBE0-D3(BJ) against ωB97M-V": {"on_each_member's_sign": {"agree": 3, "disagree": 0}, "on_each_pair's_order": {"agree": 3, "disagree": 0}, "mean_difference": -24.1, "mean_absolute_difference_as_percent_of_the_mean_size": 7.7, "mean_absolute_difference_in_changes_between_members_as_percent_of_their_mean_size": 18.9}, "r²SCAN-D4 against ωB97M-V": {"on_each_member's_sign": {"agree": 3, "disagree": 0}, "on_each_pair's_order": {"agree": 3, "disagree": 0}, "mean_difference": -26.8, "mean_absolute_difference_as_percent_of_the_mean_size": 8.5, "mean_absolute_difference_in_changes_between_members_as_percent_of_their_mean_size": 23.3}, "ωB97M(2) against ωB97M-V": {"on_each_member's_sign": {"agree": 3, "disagree": 0}, "on_each_pair's_order": {"agree": 3, "disagree": 0}, "mean_difference": -5.53, "mean_absolute_difference_as_percent_of_the_mean_size": 1.8, "mean_absolute_difference_in_changes_between_members_as_percent_of_their_mean_size": 3.6}, "CCSD(T) against ωB97M-V": {"on_each_member's_sign": {"agree": 3, "disagree": 0}, "on_each_pair's_order": {"agree": 3, "disagree": 0}, "mean_difference": -6.7, "mean_absolute_difference_as_percent_of_the_mean_size": 2.1, "mean_absolute_difference_in_changes_between_members_as_percent_of_their_mean_size": 6.4}}}, {"quantity": "the length of the bond that breaks, in Å", "methods_and_checks": ["Relaxed in PBE0-D3(BJ), in the DFT code. On 33 measured gas-phase bond lengths, PBE0-D3(BJ) is off by a mean of 0.009 Å (0.5%), and passes the marks that were set beforehand."], "members": [{"member": "Zr(CF3)Cl3 (Z = Cl)", "PBE0-D3(BJ)": 2.289}, {"member": "Zr(CF3)(NMe2)3 (Z = NMe2, dimethylamido)", "PBE0-D3(BJ)": 2.346}, {"member": "Zr(CF3)(OMe)3 (Z = OMe, methoxo)", "PBE0-D3(BJ)": 2.334}]}]}